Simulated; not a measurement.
{"material": "monolayer Sb₂Te₃ on AuIn₂(111)", "family": "contacts to monolayer semiconductors", "design": {"channel": "Sb2Te3", "contact": "AuIn2", "face": null}, "system": "monolayer Sb₂Te₃ on AuIn₂(111)", "channel": "Sb₂Te₃", "contact": "AuIn₂", "contact_structure": "fluorite", "contact_face": "(111)", "method": "One unstrained sheet on a slab of the contact, relaxed in r²SCAN+rVV10 by our DFT code, with 0.1 eV of Gaussian smearing, from a structure that the learned potential PET-MAD had chosen and relaxed. The free sheet's HSE06 band edges, with spin–orbit shifts from r²SCAN in VASP, are placed by the electrostatic potential at the sheet's innermost atoms. The values are the cells' weighted mean.", "check_against_measurements": {"summary": "Against published spectra of 18 monolayers on clean conductors (such as those of Bruix et al.), hole barriers were 0.20 eV off (root mean square, and 0.64 at worst), and the change from one channel to another 0.13 eV off, while three monolayer transistors' electron barriers (Xing et al. and Liu et al.) were 0.16 to 0.63 eV under the calculated ones. The change from one contact to another is much less sure: in those spectra it was 0.23 eV off, no better than predicting no change (0.20), and in devices, mostly of thicker flakes that were calculated as one sheet, it was 0.34 eV off against 0.42, a gain that rests on one laboratory's series, with only 5 of 14 large calculated changes measured at half their size or more. One more measured contact gave no result, as its relaxation didn't settle. A later comparison, with one spectrum each of MoSSe, WSSe, PtTe₂, phosphorene, arsenene and PbI₂ (such as that of Sakano et al.), was worse: their hole barriers were 0.38 eV off (0.73 for phosphorene), and a change of channel 0.41 eV, against 0.73 for predicting none. Beyond those, only the dichalcogenides of Mo and W, PtSe₂, InSe and GaSe were compared. The other properties, the metallic compounds and most of the other contacts weren't.", "properties": {"electron barrier": {"bar": "missed, with an error of 0.23 eV in a change of contact in spectra, against 0.20 for predicting no change, though it met the bar in devices and, over all the spectra, for a change of channel", "least_change_taken_as_resolved": "0.45 eV"}, "hole barrier": {"bar": "missed, with an error of 0.23 eV in a change of contact in spectra, against 0.20 for predicting no change, though it met the bar in devices and, over all the spectra, for a change of channel", "least_change_taken_as_resolved": "0.45 eV"}}, "failed": {"a barrier's change between two contacts, against spectra": "an error in a change of 0.23 eV, against a bar of 0.40 and 0.20 for predicting no change, though it beat that against devices"}}, "limits": "This is an ideal, clean and static contact to an undoped sheet, unlike a metal that is evaporated straight onto one. The free sheet's edges are moved rigidly, which leaves out the contact's screening of the gap and the mixing of their states. Barriers read from transistors can be far lower. Only pure Fe, Co and Ni have spin, and no charge density wave is looked for, though a contact's free top layer can relax into one. The sheet can shift one thin slab's work function by up to about 0.3 eV.", "caution": "Some of these results are doubtful; see the notes after them.", "definitions": "The electron barrier is the sheet's conduction edge less the Fermi level, and the hole barrier the Fermi level less its valence edge. The spacing is between the two facing planes of atoms. The work of separation parts the two without letting either relax.", "free_sheet": {"structure": "quintuple layer", "lattice_A": [4.263, 4.263], "ionisation_energy_eV": 5.16, "electron_affinity_eV": 4.426}, "values": {"electron_barrier_eV": -0.21, "hole_barrier_eV": 0.944, "work_function_of_slab_underside_eV": 4.133, "vacuum_level_change_on_adding_sheet_eV": 0.144, "rigid_work_of_separation_J_per_m2": 0.48, "spacing_between_outer_planes_A": 2.757}, "cells": [{"contact_thickness": "9 planes", "contact_strains": [-0.0387, -0.0387], "area_A2": 204.63, "weight": 0.5, "values": {"electron_barrier_eV": -0.219, "hole_barrier_eV": 0.953, "work_function_of_slab_underside_eV": 4.13, "vacuum_level_change_on_adding_sheet_eV": 0.138, "rigid_work_of_separation_J_per_m2": 0.479, "spacing_between_outer_planes_A": 2.763}, "largest_force_eV_per_A": 0.009, "structure_from_learned_potential": {"cell_A": [[-4.263, 14.769, 0.0], [-10.658, -11.076, 0.0], [0.0, 0.0, 34.412]], "symbols": ["Sb", "Sb", "Te", "Te", "Te", "Sb", "Sb", "Te", "Te", "Te", "Sb", "Sb", "Te", "Te", "Te", "Sb", "Sb", "Te", "Te", "Te", "Sb", "Sb", "Te", "Te", "Te", "Sb", "Sb", "Te", "Te", "Te", "Sb", "Sb", "Te", "Te", "Te", "Sb", "Sb", "Te", "Te", "Te", "Sb", "Sb", "Te", "Te", "Te", "Sb", "Sb", "Te", "Te", "Te", "Sb", "Sb", "Te", "Te", "Te", "Sb", "Sb", "Te", "Te", "Te", "Sb", "Sb", "Te", "Te", "Te", "In", "In", "In", "In", "In", "In", "In", "In", "In", "In", "In", "In", "Au", "Au", "Au", "Au", "Au", "Au", "Au", "Au", "Au", "Au", "Au", "Au", "In", "In", "In", "In", "In", "In", "In", "In", "In", "In", "In", "In", "In", "In", "In", "In", "In", "In", "In", "In", "In", "In", "In", "In", "Au", "Au", "Au", "Au", "Au", "Au", "Au", "Au", "Au", "Au", "Au", "Au", "In", "In", "In", "In", "In", "In", "In", "In", "In", "In", "In", "In", "In", "In", "In", "In", "In", "In", "In", "In", "In", "In", "In", "In", "Au", "Au", "Au", "Au", "Au", "Au", "Au", "Au", "Au", "Au", "Au", "Au", "In", "In", "In", "In", "In", "In", "In", "In", "In", "In", "In", "In"], "positions_A": [[-15.264, -2.509, 21.777], [-15.257, -0.071, 25.692], [-13.099, -1.295, 23.663], [-15.239, -2.536, 27.379], [-15.236, -0.065, 20.014], [-17.382, 1.183, 21.69], [-17.391, 3.607, 25.694], [-15.251, 2.404, 23.677], [-17.364, 1.154, 27.406], [-17.368, 3.619, 19.886], [-19.497, 4.828, 21.641], [-19.495, 7.284, 25.694], [-17.386, 6.063, 23.686], [-19.506, 4.849, 27.412], [-19.501, 7.298, 19.945], [-13.039, 1.194, 21.754], [-13.12, 3.609, 25.711], [-10.961, 2.387, 23.672], [-13.099, 1.156, 27.388], [-13.117, 3.641, 19.94], [-15.215, 4.802, 21.714], [-15.251, 7.29, 25.704], [-13.11, 6.073, 23.667], [-15.234, 4.855, 27.403], [-15.204, 7.308, 19.96], [-17.387, 8.482, 21.745], [-17.369, 10.992, 25.686], [-15.229, 9.759, 23.665], [-17.373, 8.546, 27.392], [-17.363, 10.994, 20.06], [-10.946, 4.862, 21.735], [-10.978, 7.315, 25.715], [-8.848, 6.071, 23.666], [-10.98, 4.85, 27.392], [-10.956, 7.298, 19.953], [-13.108, 8.464, 21.741], [-13.097, 11.016, 25.702], [-10.959, 9.779, 23.671], [-13.105, 8.539, 27.392], [-13.083, 10.989, 19.973], [-15.205, 12.198, 21.77], [-15.222, 14.701, 25.694], [-13.075, 13.462, 23.67], [-15.242, 12.224, 27.384], [-15.234, 14.712, 20.007], [-6.749, 4.872, 21.731], [-6.72, 7.303, 25.704], [-4.591, 6.058, 23.663], [-6.718, 4.85, 27.4], [-6.721, 7.288, 19.993], [-8.899, 8.572, 21.734], [-8.851, 11.023, 25.696], [-6.718, 9.793, 23.675], [-8.842, 8.529, 27.396], [-8.834, 10.981, 19.912], [-10.971, 12.222, 21.677], [-10.96, 14.694, 25.69], [-8.842, 13.468, 23.706], [-10.975, 12.224, 27.409], [-10.977, 14.696, 19.883], [-13.044, 15.953, 21.706], [-13.086, 18.37, 25.71], [-10.972, 17.138, 23.691], [-13.114, 15.923, 27.406], [-13.126, 18.388, 19.927], [-0.061, -0.017, 17.348], [-2.121, 7.391, 17.151], [-3.172, 3.052, 17.285], [-4.282, -1.223, 17.414], [-5.322, -5.521, 17.325], [-5.364, 10.446, 17.206], [-6.358, 6.119, 17.24], [-7.442, 1.828, 17.367], [-8.512, -2.403, 17.28], [-9.592, -6.73, 17.273], [-10.657, 4.902, 17.34], [-11.758, 0.616, 17.208], [-4.967, 1.225, 16.165], [-7.123, 8.603, 16.156], [-8.159, 4.302, 16.163], [-9.229, 0.026, 16.158], [-10.282, -4.292, 16.145], [-6.042, -3.063, 16.167], [-7.102, -7.385, 16.17], [-12.444, 3.086, 16.165], [-13.513, -1.225, 16.132], [-3.895, 5.519, 16.141], [-11.351, -8.634, 16.169], [-1.798, -1.848, 16.159], [-2.487, 0.615, 15.034], [-4.619, 8.0, 15.034], [-5.684, 3.692, 15.034], [-6.75, -0.615, 15.034], [-7.816, -4.923, 15.034], [-3.553, -3.692, 15.034], [-8.882, 6.769, 15.034], [-9.948, 2.461, 15.034], [-11.014, -1.846, 15.034], [-1.421, 4.923, 15.034], [-8.882, -9.23, 15.034], [-14.211, 1.231, 15.034], [-12.435, 3.077, 13.214], [-10.303, -4.308, 13.214], [-0.711, 2.461, 13.214], [-1.776, -1.846, 13.214], [-7.106, 8.615, 13.214], [-2.842, 9.846, 13.214], [-3.908, 5.538, 13.214], [-4.974, 1.231, 13.214], [-6.04, -3.077, 13.214], [-7.106, -7.384, 13.214], [-8.171, 4.308, 13.214], [-9.237, 0.0, 13.214], [-2.487, 0.615, 12.103], [-4.619, 8.0, 12.103], [-5.684, 3.692, 12.103], [-6.75, -0.615, 12.103], [-7.816, -4.923, 12.103], [-3.553, -3.692, 12.103], [-8.882, 6.769, 12.103], [-9.948, 2.461, 12.103], [-11.014, -1.846, 12.103], [-1.421, 4.923, 12.103], [-8.882, -9.23, 12.103], [-14.211, 1.231, 12.103], [0.0, 0.0, 10.989], [-2.132, 7.384, 10.989], [-3.198, 3.077, 10.989], [-4.263, -1.231, 10.989], [-5.329, -5.538, 10.989], [-5.329, 10.461, 10.989], [-6.395, 6.154, 10.989], [-7.461, 1.846, 10.989], [-8.527, -2.461, 10.989], [-9.592, -6.769, 10.989], [-10.658, 4.923, 10.989], [-11.724, 0.615, 10.989], [-9.948, 2.461, 9.183], [-7.816, -4.923, 9.183], [-13.145, 5.538, 9.183], [-3.553, 12.307, 9.183], [-4.619, 8.0, 9.183], [-11.014, -1.846, 9.183], [-1.421, 4.923, 9.183], [-2.487, 0.615, 9.183], [-3.553, -3.692, 9.183], [-8.882, 6.769, 9.183], [-5.684, 3.692, 9.183], [-6.75, -0.615, 9.183], [0.0, 0.0, 8.004], [-2.132, 7.384, 8.004], [-3.198, 3.077, 8.004], [-4.263, -1.231, 8.004], [-5.329, -5.538, 8.004], [-5.329, 10.461, 8.004], [-6.395, 6.154, 8.004], [-7.461, 1.846, 8.004], [-8.527, -2.461, 8.004], [-9.592, -6.769, 8.004], [-10.658, 4.923, 8.004], [-11.724, 0.615, 8.004], [-12.435, 3.077, 7.0], [-10.303, -4.308, 7.0], [-0.711, 2.461, 7.0], [-1.776, -1.846, 7.0], [-7.106, 8.615, 7.0], [-2.842, 9.846, 7.0], [-3.908, 5.538, 7.0], [-4.974, 1.231, 7.0], [-6.04, -3.077, 7.0], [-7.106, -7.384, 7.0], [-8.171, 4.308, 7.0], [-9.237, 0.0, 7.0]]}, "structure_after_dft": {"cell_A": [[-4.263, 14.769, 0.0], [-10.658, -11.076, 0.0], [0.0, 0.0, 34.412]], "symbols": ["Sb", "Sb", "Te", "Te", "Te", "Sb", "Sb", "Te", "Te", "Te", "Sb", "Sb", "Te", "Te", "Te", "Sb", "Sb", "Te", "Te", "Te", "Sb", "Sb", "Te", "Te", "Te", "Sb", "Sb", "Te", "Te", "Te", "Sb", "Sb", "Te", "Te", "Te", "Sb", "Sb", "Te", "Te", "Te", "Sb", "Sb", "Te", "Te", "Te", "Sb", "Sb", "Te", "Te", "Te", "Sb", "Sb", "Te", "Te", "Te", "Sb", "Sb", "Te", "Te", "Te", "Sb", "Sb", "Te", "Te", "Te", "In", "In", "In", "In", "In", "In", "In", "In", "In", "In", "In", "In", "Au", "Au", "Au", "Au", "Au", "Au", "Au", "Au", "Au", "Au", "Au", "Au", "In", "In", "In", "In", "In", "In", "In", "In", "In", "In", "In", "In", "In", "In", "In", "In", "In", "In", "In", "In", "In", "In", "In", "In", "Au", "Au", "Au", "Au", "Au", "Au", "Au", "Au", "Au", "Au", "Au", "Au", "In", "In", "In", "In", "In", "In", "In", "In", "In", "In", "In", "In", "In", "In", "In", "In", "In", "In", "In", "In", "In", "In", "In", "In", "Au", "Au", "Au", "Au", "Au", "Au", "Au", "Au", "Au", "Au", "Au", "Au", "In", "In", "In", "In", "In", "In", "In", "In", "In", "In", "In", "In"], "positions_A": [[-15.267, -2.513, 21.817], [-15.252, -0.054, 25.708], [-13.097, -1.295, 23.669], [-15.229, -2.535, 27.388], [-15.232, -0.054, 20.04], [-17.375, 1.186, 21.688], [-17.382, 3.609, 25.694], [-15.241, 2.414, 23.717], [-17.348, 1.151, 27.406], [-17.363, 3.629, 19.888], [-19.509, 4.835, 21.622], [-19.506, 7.279, 25.691], [-17.392, 6.058, 23.729], [-19.505, 4.854, 27.405], [-19.525, 7.3, 19.961], [-13.055, 1.196, 21.787], [-13.095, 3.62, 25.734], [-10.954, 2.391, 23.711], [-13.096, 1.144, 27.404], [-13.117, 3.646, 19.962], [-15.225, 4.83, 21.696], [-15.235, 7.273, 25.724], [-13.104, 6.069, 23.727], [-15.226, 4.858, 27.422], [-15.215, 7.312, 19.976], [-17.391, 8.494, 21.773], [-17.37, 10.985, 25.728], [-15.228, 9.743, 23.684], [-17.379, 8.553, 27.398], [-17.374, 10.992, 20.095], [-10.962, 4.858, 21.723], [-10.984, 7.304, 25.74], [-8.859, 6.076, 23.718], [-10.974, 4.844, 27.449], [-10.959, 7.292, 19.959], [-13.099, 8.479, 21.746], [-13.088, 10.995, 25.711], [-10.963, 9.766, 23.728], [-13.114, 8.532, 27.426], [-13.076, 10.978, 19.99], [-15.209, 12.198, 21.808], [-15.209, 14.707, 25.715], [-13.069, 13.45, 23.712], [-15.248, 12.218, 27.39], [-15.234, 14.695, 20.033], [-6.76, 4.858, 21.741], [-6.741, 7.312, 25.726], [-4.606, 6.055, 23.679], [-6.722, 4.861, 27.414], [-6.732, 7.291, 20.017], [-8.888, 8.558, 21.728], [-8.86, 11.017, 25.704], [-6.728, 9.801, 23.7], [-8.83, 8.533, 27.425], [-8.836, 10.988, 19.921], [-10.964, 12.216, 21.668], [-10.957, 14.694, 25.688], [-8.84, 13.47, 23.75], [-10.978, 12.21, 27.41], [-10.974, 14.686, 19.886], [-13.068, 15.938, 21.694], [-13.094, 18.391, 25.733], [-10.98, 17.137, 23.736], [-13.122, 15.913, 27.413], [-13.137, 18.377, 19.934], [-0.045, -0.012, 17.247], [-2.121, 7.39, 17.119], [-3.178, 3.059, 17.217], [-4.277, -1.229, 17.304], [-5.32, -5.522, 17.238], [-5.354, 10.447, 17.155], [-6.368, 6.121, 17.176], [-7.443, 1.839, 17.27], [-8.514, -2.417, 17.204], [-9.587, -6.741, 17.202], [-10.655, 4.907, 17.243], [-11.747, 0.622, 17.158], [-4.968, 1.224, 16.095], [-7.119, 8.602, 16.093], [-8.166, 4.303, 16.09], [-9.234, 0.022, 16.094], [-10.29, -4.296, 16.091], [-6.042, -3.067, 16.091], [-7.103, -7.385, 16.102], [-12.445, 3.086, 16.094], [-13.509, -1.228, 16.091], [-3.895, 5.525, 16.091], [-11.357, -8.625, 16.095], [-1.796, -1.85, 16.092], [-2.487, 0.615, 15.01], [-4.619, 8.0, 15.01], [-5.684, 3.692, 15.01], [-6.75, -0.615, 15.01], [-7.816, -4.923, 15.01], [-3.553, -3.692, 15.01], [-8.882, 6.769, 15.01], [-9.948, 2.461, 15.01], [-11.014, -1.846, 15.01], [-1.421, 4.923, 15.01], [-8.882, -9.23, 15.01], [-14.211, 1.231, 15.01], [-12.435, 3.077, 13.192], [-10.303, -4.308, 13.192], [-0.711, 2.461, 13.192], [-1.776, -1.846, 13.192], [-7.106, 8.615, 13.192], [-2.842, 9.846, 13.192], [-3.908, 5.538, 13.192], [-4.974, 1.231, 13.192], [-6.04, -3.077, 13.192], [-7.106, -7.384, 13.192], [-8.171, 4.308, 13.192], [-9.237, 0.0, 13.192], [-2.487, 0.615, 12.097], [-4.619, 8.0, 12.097], [-5.684, 3.692, 12.097], [-6.75, -0.615, 12.097], [-7.816, -4.923, 12.097], [-3.553, -3.692, 12.097], [-8.882, 6.769, 12.097], [-9.948, 2.461, 12.097], [-11.014, -1.846, 12.097], [-1.421, 4.923, 12.097], [-8.882, -9.23, 12.097], [-14.211, 1.231, 12.097], [0.0, 0.0, 11.005], [-2.132, 7.384, 11.005], [-3.198, 3.077, 11.005], [-4.263, -1.231, 11.005], [-5.329, -5.538, 11.005], [-5.329, 10.461, 11.005], [-6.395, 6.154, 11.005], [-7.461, 1.846, 11.005], [-8.527, -2.461, 11.005], [-9.592, -6.769, 11.005], [-10.658, 4.923, 11.005], [-11.724, 0.615, 11.005], [-9.948, 2.461, 9.198], [-7.816, -4.923, 9.198], [-13.145, 5.538, 9.198], [-3.553, 12.307, 9.198], [-4.619, 8.0, 9.198], [-11.014, -1.846, 9.198], [-1.421, 4.923, 9.198], [-2.487, 0.615, 9.198], [-3.553, -3.692, 9.198], [-8.882, 6.769, 9.198], [-5.684, 3.692, 9.198], [-6.75, -0.615, 9.198], [0.0, 0.0, 8.087], [-2.132, 7.384, 8.087], [-3.198, 3.077, 8.087], [-4.263, -1.231, 8.087], [-5.329, -5.538, 8.087], [-5.329, 10.461, 8.087], [-6.395, 6.154, 8.087], [-7.461, 1.846, 8.087], [-8.527, -2.461, 8.087], [-9.592, -6.769, 8.087], [-10.658, 4.923, 8.087], [-11.724, 0.615, 8.087], [-12.435, 3.077, 6.988], [-10.303, -4.308, 6.988], [-0.711, 2.461, 6.988], [-1.776, -1.846, 6.988], [-7.106, 8.615, 6.988], [-2.842, 9.846, 6.988], [-3.908, 5.538, 6.988], [-4.974, 1.231, 6.988], [-6.04, -3.077, 6.988], [-7.106, -7.384, 6.988], [-8.171, 4.308, 6.988], [-9.237, 0.0, 6.988]]}}, {"contact_thickness": "12 planes", "contact_strains": [-0.0387, -0.0387], "area_A2": 204.63, "weight": 0.5, "values": {"electron_barrier_eV": -0.202, "hole_barrier_eV": 0.936, "work_function_of_slab_underside_eV": 4.136, "vacuum_level_change_on_adding_sheet_eV": 0.149, "rigid_work_of_separation_J_per_m2": 0.482, "spacing_between_outer_planes_A": 2.751}, "largest_force_eV_per_A": 0.011, "structure_from_learned_potential": {"cell_A": [[-4.263, 14.769, 0.0], [-10.658, -11.076, 0.0], [0.0, 0.0, 38.44]], "symbols": ["Sb", "Sb", "Te", "Te", "Te", "Sb", "Sb", "Te", "Te", "Te", "Sb", "Sb", "Te", "Te", "Te", "Sb", "Sb", "Te", "Te", "Te", "Sb", "Sb", "Te", "Te", "Te", "Sb", "Sb", "Te", "Te", "Te", "Sb", "Sb", "Te", "Te", "Te", "Sb", "Sb", "Te", "Te", "Te", "Sb", "Sb", "Te", "Te", "Te", "Sb", "Sb", "Te", "Te", "Te", "Sb", "Sb", "Te", "Te", "Te", "Sb", "Sb", "Te", "Te", "Te", "Sb", "Sb", "Te", "Te", "Te", "In", "In", "In", "In", "In", "In", "In", "In", "In", "In", "In", "In", "Au", "Au", "Au", "Au", "Au", "Au", "Au", "Au", "Au", "Au", "Au", "Au", "In", "In", "In", "In", "In", "In", "In", "In", "In", "In", "In", "In", "In", "In", "In", "In", "In", "In", "In", "In", "In", "In", "In", "In", "Au", "Au", "Au", "Au", "Au", "Au", "Au", "Au", "Au", "Au", "Au", "Au", "In", "In", "In", "In", "In", "In", "In", "In", "In", "In", "In", "In", "In", "In", "In", "In", "In", "In", "In", "In", "In", "In", "In", "In", "Au", "Au", "Au", "Au", "Au", "Au", "Au", "Au", "Au", "Au", "Au", "Au", "In", "In", "In", "In", "In", "In", "In", "In", "In", "In", "In", "In", "In", "In", "In", "In", "In", "In", "In", "In", "In", "In", "In", "In", "Au", "Au", "Au", "Au", "Au", "Au", "Au", "Au", "Au", "Au", "Au", "Au", "In", "In", "In", "In", "In", "In", "In", "In", "In", "In", "In", "In"], "positions_A": [[-15.251, -2.5, 25.801], [-15.244, -0.068, 29.719], [-13.086, -1.29, 27.693], [-15.228, -2.529, 31.407], [-15.218, -0.056, 24.04], [-17.369, 1.194, 25.713], [-17.378, 3.609, 29.723], [-15.237, 2.412, 27.702], [-17.355, 1.159, 31.433], [-17.353, 3.63, 23.909], [-19.489, 4.834, 25.662], [-19.479, 7.294, 29.722], [-17.376, 6.066, 27.709], [-19.493, 4.856, 31.44], [-19.493, 7.309, 23.969], [-13.026, 1.203, 25.78], [-13.104, 3.61, 29.739], [-10.947, 2.395, 27.697], [-13.086, 1.156, 31.416], [-13.103, 3.645, 23.968], [-15.203, 4.81, 25.74], [-15.242, 7.292, 29.728], [-13.097, 6.08, 27.694], [-15.221, 4.854, 31.43], [-15.194, 7.314, 23.986], [-17.377, 8.488, 25.771], [-17.359, 10.999, 29.706], [-15.22, 9.764, 27.692], [-17.36, 8.549, 31.418], [-17.351, 11.001, 24.088], [-10.935, 4.869, 25.762], [-10.971, 7.323, 29.742], [-8.836, 6.079, 27.693], [-10.967, 4.857, 31.419], [-10.945, 7.306, 23.978], [-13.095, 8.469, 25.767], [-13.092, 11.024, 29.729], [-10.947, 9.782, 27.696], [-13.101, 8.546, 31.418], [-13.073, 10.992, 24.001], [-15.19, 12.204, 25.795], [-15.208, 14.707, 29.719], [-13.062, 13.468, 27.694], [-15.232, 12.234, 31.409], [-15.222, 14.716, 24.034], [-6.739, 4.878, 25.757], [-6.71, 7.317, 29.729], [-4.58, 6.067, 27.691], [-6.702, 4.862, 31.426], [-6.708, 7.299, 24.02], [-8.886, 8.577, 25.76], [-8.844, 11.03, 29.724], [-6.706, 9.802, 27.7], [-8.835, 8.539, 31.424], [-8.819, 10.986, 23.935], [-10.955, 12.226, 25.701], [-10.948, 14.704, 29.72], [-8.831, 13.475, 27.726], [-10.967, 12.233, 31.436], [-10.967, 14.698, 23.904], [-13.032, 15.958, 25.732], [-13.07, 18.382, 29.737], [-10.961, 17.146, 27.711], [-13.099, 15.934, 31.433], [-13.114, 18.396, 23.955], [-0.059, -0.017, 21.37], [-2.121, 7.391, 21.172], [-3.17, 3.052, 21.307], [-4.283, -1.224, 21.44], [-5.32, -5.521, 21.345], [-5.361, 10.446, 21.231], [-6.356, 6.12, 21.263], [-7.441, 1.83, 21.384], [-8.512, -2.401, 21.305], [-9.59, -6.729, 21.295], [-10.657, 4.902, 21.36], [-11.757, 0.615, 21.232], [-4.964, 1.225, 20.191], [-7.121, 8.604, 20.183], [-8.158, 4.304, 20.19], [-9.228, 0.026, 20.186], [-10.281, -4.291, 20.174], [-6.043, -3.064, 20.194], [-7.102, -7.385, 20.197], [-12.444, 3.084, 20.193], [-13.512, -1.225, 20.159], [-3.894, 5.518, 20.169], [-11.35, -8.634, 20.197], [-1.799, -1.848, 20.188], [-2.487, 0.615, 19.06], [-4.619, 8.0, 19.06], [-5.684, 3.692, 19.06], [-6.75, -0.615, 19.06], [-7.816, -4.923, 19.06], [-3.553, -3.692, 19.06], [-8.882, 6.769, 19.06], [-9.948, 2.461, 19.06], [-11.014, -1.846, 19.06], [-1.421, 4.923, 19.06], [-8.882, -9.23, 19.06], [-14.211, 1.231, 19.06], [-12.435, 3.077, 17.232], [-10.303, -4.308, 17.232], [-0.711, 2.461, 17.232], [-1.776, -1.846, 17.232], [-7.106, 8.615, 17.232], [-2.842, 9.846, 17.232], [-3.908, 5.538, 17.232], [-4.974, 1.231, 17.232], [-6.04, -3.077, 17.232], [-7.106, -7.384, 17.232], [-8.171, 4.308, 17.232], [-9.237, 0.0, 17.232], [-2.487, 0.615, 16.128], [-4.619, 8.0, 16.128], [-5.684, 3.692, 16.128], [-6.75, -0.615, 16.128], [-7.816, -4.923, 16.128], [-3.553, -3.692, 16.128], [-8.882, 6.769, 16.128], [-9.948, 2.461, 16.128], [-11.014, -1.846, 16.128], [-1.421, 4.923, 16.128], [-8.882, -9.23, 16.128], [-14.211, 1.231, 16.128], [0.0, 0.0, 15.02], [-2.132, 7.384, 15.02], [-3.198, 3.077, 15.02], [-4.263, -1.231, 15.02], [-5.329, -5.538, 15.02], [-5.329, 10.461, 15.02], [-6.395, 6.154, 15.02], [-7.461, 1.846, 15.02], [-8.527, -2.461, 15.02], [-9.592, -6.769, 15.02], [-10.658, 4.923, 15.02], [-11.724, 0.615, 15.02], [-9.948, 2.461, 13.219], [-7.816, -4.923, 13.219], [-13.145, 5.538, 13.219], [-3.553, 12.307, 13.219], [-4.619, 8.0, 13.219], [-11.014, -1.846, 13.219], [-1.421, 4.923, 13.219], [-2.487, 0.615, 13.219], [-3.553, -3.692, 13.219], [-8.882, 6.769, 13.219], [-5.684, 3.692, 13.219], [-6.75, -0.615, 13.219], [0.0, 0.0, 12.111], [-2.132, 7.384, 12.111], [-3.198, 3.077, 12.111], [-4.263, -1.231, 12.111], [-5.329, -5.538, 12.111], [-5.329, 10.461, 12.111], [-6.395, 6.154, 12.111], [-7.461, 1.846, 12.111], [-8.527, -2.461, 12.111], [-9.592, -6.769, 12.111], [-10.658, 4.923, 12.111], [-11.724, 0.615, 12.111], [-12.435, 3.077, 10.994], [-10.303, -4.308, 10.994], [-0.711, 2.461, 10.994], [-1.776, -1.846, 10.994], [-7.106, 8.615, 10.994], [-2.842, 9.846, 10.994], [-3.908, 5.538, 10.994], [-4.974, 1.231, 10.994], [-6.04, -3.077, 10.994], [-7.106, -7.384, 10.994], [-8.171, 4.308, 10.994], [-9.237, 0.0, 10.994], [-7.461, 1.846, 9.19], [-5.329, -5.538, 9.19], [-10.658, 4.923, 9.19], [-11.724, 0.615, 9.19], [-2.132, 7.384, 9.19], [-8.527, -2.461, 9.19], [-9.592, -6.769, 9.19], [0.0, 0.0, 9.19], [-5.329, 10.461, 9.19], [-6.395, 6.154, 9.19], [-3.198, 3.077, 9.19], [-4.263, -1.231, 9.19], [-12.435, 3.077, 8.003], [-10.303, -4.308, 8.003], [-0.711, 2.461, 8.003], [-1.776, -1.846, 8.003], [-7.106, 8.615, 8.003], [-2.842, 9.846, 8.003], [-3.908, 5.538, 8.003], [-4.974, 1.231, 8.003], [-6.04, -3.077, 8.003], [-7.106, -7.384, 8.003], [-8.171, 4.308, 8.003], [-9.237, 0.0, 8.003], [-9.948, 2.461, 7.0], [-7.816, -4.923, 7.0], [-13.145, 5.538, 7.0], [-3.553, 12.307, 7.0], [-4.619, 8.0, 7.0], [-11.014, -1.846, 7.0], [-1.421, 4.923, 7.0], [-2.487, 0.615, 7.0], [-3.553, -3.692, 7.0], [-8.882, 6.769, 7.0], [-5.684, 3.692, 7.0], [-6.75, -0.615, 7.0]]}, "structure_after_dft": {"cell_A": [[-4.263, 14.769, 0.0], [-10.658, -11.076, 0.0], [0.0, 0.0, 38.44]], "symbols": ["Sb", "Sb", "Te", "Te", "Te", "Sb", "Sb", "Te", "Te", "Te", "Sb", "Sb", "Te", "Te", "Te", "Sb", "Sb", "Te", "Te", "Te", "Sb", "Sb", "Te", "Te", "Te", "Sb", "Sb", "Te", "Te", "Te", "Sb", "Sb", "Te", "Te", "Te", "Sb", "Sb", "Te", "Te", "Te", "Sb", "Sb", "Te", "Te", "Te", "Sb", "Sb", "Te", "Te", "Te", "Sb", "Sb", "Te", "Te", "Te", "Sb", "Sb", "Te", "Te", "Te", "Sb", "Sb", "Te", "Te", "Te", "In", "In", "In", "In", "In", "In", "In", "In", "In", "In", "In", "In", "Au", "Au", "Au", "Au", "Au", "Au", "Au", "Au", "Au", "Au", "Au", "Au", "In", "In", "In", "In", "In", "In", "In", "In", "In", "In", "In", "In", "In", "In", "In", "In", "In", "In", "In", "In", "In", "In", "In", "In", "Au", "Au", "Au", "Au", "Au", "Au", "Au", "Au", "Au", "Au", "Au", "Au", "In", "In", "In", "In", "In", "In", "In", "In", "In", "In", "In", "In", "In", "In", "In", "In", "In", "In", "In", "In", "In", "In", "In", "In", "Au", "Au", "Au", "Au", "Au", "Au", "Au", "Au", "Au", "Au", "Au", "Au", "In", "In", "In", "In", "In", "In", "In", "In", "In", "In", "In", "In", "In", "In", "In", "In", "In", "In", "In", "In", "In", "In", "In", "In", "Au", "Au", "Au", "Au", "Au", "Au", "Au", "Au", "Au", "Au", "Au", "Au", "In", "In", "In", "In", "In", "In", "In", "In", "In", "In", "In", "In"], "positions_A": [[-15.254, -2.504, 25.844], [-15.236, -0.047, 29.738], [-13.084, -1.288, 27.694], [-15.215, -2.526, 31.419], [-15.217, -0.046, 24.062], [-17.362, 1.194, 25.715], [-17.367, 3.617, 29.717], [-15.225, 2.419, 27.743], [-17.335, 1.162, 31.429], [-17.35, 3.637, 23.917], [-19.498, 4.841, 25.657], [-19.497, 7.289, 29.718], [-17.381, 6.065, 27.748], [-19.496, 4.86, 31.426], [-19.517, 7.309, 23.99], [-13.044, 1.2, 25.811], [-13.082, 3.629, 29.753], [-10.941, 2.398, 27.741], [-13.08, 1.148, 31.432], [-13.102, 3.656, 23.988], [-15.215, 4.836, 25.722], [-15.22, 7.282, 29.751], [-13.091, 6.074, 27.76], [-15.219, 4.862, 31.444], [-15.206, 7.32, 24.003], [-17.382, 8.503, 25.801], [-17.359, 10.993, 29.762], [-15.218, 9.748, 27.71], [-17.372, 8.559, 31.425], [-17.363, 11.0, 24.117], [-10.949, 4.863, 25.748], [-10.971, 7.309, 29.757], [-8.848, 6.086, 27.753], [-10.96, 4.85, 31.471], [-10.944, 7.299, 23.986], [-13.088, 8.489, 25.77], [-13.076, 10.997, 29.737], [-10.953, 9.771, 27.756], [-13.107, 8.539, 31.451], [-13.065, 10.98, 24.016], [-15.197, 12.204, 25.834], [-15.2, 14.713, 29.746], [-13.058, 13.454, 27.732], [-15.237, 12.223, 31.42], [-15.222, 14.699, 24.057], [-6.746, 4.865, 25.765], [-6.729, 7.319, 29.752], [-4.596, 6.065, 27.704], [-6.708, 4.869, 31.439], [-6.72, 7.301, 24.042], [-8.872, 8.566, 25.752], [-8.845, 11.019, 29.73], [-6.712, 9.809, 27.726], [-8.817, 8.546, 31.448], [-8.82, 10.997, 23.947], [-10.952, 12.223, 25.696], [-10.947, 14.7, 29.711], [-8.828, 13.475, 27.764], [-10.966, 12.219, 31.432], [-10.963, 14.69, 23.915], [-13.056, 15.941, 25.722], [-13.087, 18.4, 29.756], [-10.968, 17.145, 27.755], [-13.105, 15.914, 31.436], [-13.126, 18.381, 23.961], [-0.049, -0.01, 21.293], [-2.12, 7.389, 21.141], [-3.173, 3.052, 21.255], [-4.281, -1.23, 21.36], [-5.323, -5.524, 21.283], [-5.359, 10.447, 21.183], [-6.369, 6.115, 21.208], [-7.442, 1.841, 21.318], [-8.51, -2.411, 21.239], [-9.582, -6.741, 21.236], [-10.656, 4.908, 21.287], [-11.75, 0.625, 21.186], [-4.969, 1.222, 20.114], [-7.122, 8.599, 20.111], [-8.169, 4.3, 20.106], [-9.233, 0.026, 20.112], [-10.287, -4.295, 20.108], [-6.04, -3.068, 20.108], [-7.101, -7.387, 20.118], [-12.447, 3.089, 20.112], [-13.511, -1.227, 20.106], [-3.894, 5.521, 20.108], [-11.355, -8.625, 20.112], [-1.799, -1.848, 20.109], [-2.487, 0.615, 19.019], [-4.619, 8.0, 19.019], [-5.684, 3.692, 19.019], [-6.75, -0.615, 19.019], [-7.816, -4.923, 19.019], [-3.553, -3.692, 19.019], [-8.882, 6.769, 19.019], [-9.948, 2.461, 19.019], [-11.014, -1.846, 19.019], [-1.421, 4.923, 19.019], [-8.882, -9.23, 19.019], [-14.211, 1.231, 19.019], [-12.435, 3.077, 17.207], [-10.303, -4.308, 17.207], [-0.711, 2.461, 17.207], [-1.776, -1.846, 17.207], [-7.106, 8.615, 17.207], [-2.842, 9.846, 17.207], [-3.908, 5.538, 17.207], [-4.974, 1.231, 17.207], [-6.04, -3.077, 17.207], [-7.106, -7.384, 17.207], [-8.171, 4.308, 17.207], [-9.237, 0.0, 17.207], [-2.487, 0.615, 16.102], [-4.619, 8.0, 16.102], [-5.684, 3.692, 16.102], [-6.75, -0.615, 16.102], [-7.816, -4.923, 16.102], [-3.553, -3.692, 16.102], [-8.882, 6.769, 16.102], [-9.948, 2.461, 16.102], [-11.014, -1.846, 16.102], [-1.421, 4.923, 16.102], [-8.882, -9.23, 16.102], [-14.211, 1.231, 16.102], [0.0, 0.0, 15.027], [-2.132, 7.384, 15.027], [-3.198, 3.077, 15.027], [-4.263, -1.231, 15.027], [-5.329, -5.538, 15.027], [-5.329, 10.461, 15.027], [-6.395, 6.154, 15.027], [-7.461, 1.846, 15.027], [-8.527, -2.461, 15.027], [-9.592, -6.769, 15.027], [-10.658, 4.923, 15.027], [-11.724, 0.615, 15.027], [-9.948, 2.461, 13.2], [-7.816, -4.923, 13.2], [-13.145, 5.538, 13.2], [-3.553, 12.307, 13.2], [-4.619, 8.0, 13.2], [-11.014, -1.846, 13.2], [-1.421, 4.923, 13.2], [-2.487, 0.615, 13.2], [-3.553, -3.692, 13.2], [-8.882, 6.769, 13.2], [-5.684, 3.692, 13.2], [-6.75, -0.615, 13.2], [0.0, 0.0, 12.121], [-2.132, 7.384, 12.121], [-3.198, 3.077, 12.121], [-4.263, -1.231, 12.121], [-5.329, -5.538, 12.121], [-5.329, 10.461, 12.121], [-6.395, 6.154, 12.121], [-7.461, 1.846, 12.121], [-8.527, -2.461, 12.121], [-9.592, -6.769, 12.121], [-10.658, 4.923, 12.121], [-11.724, 0.615, 12.121], [-12.435, 3.077, 11.017], [-10.303, -4.308, 11.017], [-0.711, 2.461, 11.017], [-1.776, -1.846, 11.017], [-7.106, 8.615, 11.017], [-2.842, 9.846, 11.017], [-3.908, 5.538, 11.017], [-4.974, 1.231, 11.017], [-6.04, -3.077, 11.017], [-7.106, -7.384, 11.017], [-8.171, 4.308, 11.017], [-9.237, 0.0, 11.017], [-7.461, 1.846, 9.218], [-5.329, -5.538, 9.218], [-10.658, 4.923, 9.218], [-11.724, 0.615, 9.218], [-2.132, 7.384, 9.218], [-8.527, -2.461, 9.218], [-9.592, -6.769, 9.218], [0.0, 0.0, 9.218], [-5.329, 10.461, 9.218], [-6.395, 6.154, 9.218], [-3.198, 3.077, 9.218], [-4.263, -1.231, 9.218], [-12.435, 3.077, 8.099], [-10.303, -4.308, 8.099], [-0.711, 2.461, 8.099], [-1.776, -1.846, 8.099], [-7.106, 8.615, 8.099], [-2.842, 9.846, 8.099], [-3.908, 5.538, 8.099], [-4.974, 1.231, 8.099], [-6.04, -3.077, 8.099], [-7.106, -7.384, 8.099], [-8.171, 4.308, 8.099], [-9.237, 0.0, 8.099], [-9.948, 2.461, 6.995], [-7.816, -4.923, 6.995], [-13.145, 5.538, 6.995], [-3.553, 12.307, 6.995], [-4.619, 8.0, 6.995], [-11.014, -1.846, 6.995], [-1.421, 4.923, 6.995], [-2.487, 0.615, 6.995], [-3.553, -3.692, 6.995], [-8.882, 6.769, 6.995], [-5.684, 3.692, 6.995], [-6.75, -0.615, 6.995]]}}], "notes_on_the_results": {"notes": ["in the slab's own method the sheet's conduction edge lies at +0.02 eV from the Fermi level, so with 0.1 eV of smearing electrons enter that band and hold the Fermi level there; the electron barrier uses HSE06's edge with its spin–orbit shift, which lies at −0.23 eV from that one", "a negative electron barrier means that there is none, and its size is overstated, by up to 0.23 eV, since in the slab's own method, which has no spin–orbit coupling, that band begins to fill so much later", "some of the sheet's atoms lie about a bond's length from the contact's, so mixed states may lie in its gap"]}, "run_times": ["starting structure from the learned potential PET-MAD, 2 runs (173 to 209 atoms): 46 to 58 s each on 16 vCPUs (AMD EPYC).", "r²SCAN+rVV10 relaxation in our DFT code, 2 runs (173 to 209 atoms): 1,848 to 6,330 s each on 60 vCPUs (AMD EPYC).", "r²SCAN+rVV10 single point in our DFT code, 2 runs (173 to 209 atoms): 416 to 527 s each on 60 vCPUs (AMD EPYC).", "r²SCAN+rVV10 single points on the whole and its two parts in our DFT code, 2 runs (173 to 209 atoms): 643 to 1,018 s each on 60 vCPUs (AMD EPYC)."]}